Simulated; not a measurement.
{"material": "A free film of α-PbO₂-type (Pbcn) TiO2 with (001) faces, 6 layers of cations thick, in a 2×1 cell, at its crystal's own lattice, with 5 × (H2O taken up) on each face of the cell", "series": ["A free film of α-PbO₂-type (Pbcn) TiO2 with (001) faces, 6 layers of cations thick, in a 2×1 cell, at its crystal's own lattice, with n × (H2O taken up) on each face of the cell. What changes is the number n.", "A free film of α-PbO₂-type (Pbcn) TiO2 with (001) faces, 6 layers of cations thick, in a 2×1 cell, at its crystal's own lattice, with both faces ended alike. What changes is the ending.", "A free film of a compound in the phase α-PbO₂-type (Pbcn) with (001) faces, 6 layers of cations thick, in a 2×1 cell, at its crystal's own lattice, with 5 × (H2O taken up) on each face of the cell. What changes is the compound."], "method": "Plane-wave PAW DFT in VASP 6.6.1, with static nuclei and a 600 eV cutoff, on a neutral periodic film of Ti24O58H20 with 14 Å of vacuum and a dipole correction. It was cut from the crystal's r²SCAN+rVV10 structure (indexed on a cell of 4.535, 5.497 and 4.885 Å at 90.0°, 90.0° and 90.0°), with a face of 9.069 × 5.497 Å at 90.0°. Energies are on a 1×2 k-mesh that is shifted off Γ. Levels are on a 2×2 one with Γ, which can miss a band's edge, and so are HSE06's energies, as differences from r²SCAN+rVV10's. One-shot HSE06 is HSE06's energy and levels on r²SCAN+rVV10's orbitals, without self-consistency. There is no vibrational energy, substrate or electrode. The learned potential PET-MAD, with an electrostatic term of ours, relaxed 1109 arrangements of a face on 1 cut of the crystal, with the inside held, and then 48 whole films. It also relaxed 5 starts made from the forms that like films take at another thickness or strain, in a smaller cell or in a like compound. With steps from PET-MAD, r²SCAN+rVV10 relaxed 8 structures, and this is the lowest that keeps the phase. The others ended +0.04, +0.13, +0.17, +0.18, +0.33, +0.34 and +0.35 eV from it. No larger cell was searched, and no other phase unless this film or a like one fell into it. Its cations were cut only as they can be in the face's smallest cell. Every atom was free, with no symmetry. The other functionals' values are single points on that structure and on its crystal's. By our own marks, a film keeps its phase if at most a twentieth of its middle layers' bonds break, as few are new, and as vectors they lie within 0.35 Å of the crystal's on average. A bond that moves by over 1.2 Å counts as broken.", "known_errors": ["r²SCAN+rVV10's adsorption energies of water, with no vibrations, against 10 heats measured on oxides' powders: 39% off on average (our mark is 25%), and 10 are too large in size; the changes between them are 59% off (mark 50%), and 26 of 33 go the right way. This missed our marks.", "r²SCAN+rVV10's adsorption energies of water and ammonia, with no vibrations, against 6 from thermal desorption off single faces of TiO2 and MgO: 24% off on average (our mark is 25%), and 5 are too large in size; the changes between them are 40% off (mark 50%), and 6 of 6 go the right way. This met our marks.", "r²SCAN+rVV10's surface energies with water, against 7 measured on powders: 62% off on average (our mark is 25%), and 0 are too large in size; the changes between them are 92% off (mark 50%), and 13 of 17 go the right way. This missed our marks.", "The crystals' ionisation energies in HSE06, one-shot or self-consistent, against 9 from photoemission on oxides and GaN: 7% off on average (our mark is 10%), and 3 are too large in size; the changes between them are 71% off (mark 50%), and 24 of 27 go the right way. This missed our marks.", "A search with twice the effort, from another seed, found a lower form, by over 0.02 J/m², in 3 of 34 films with an ending or moved ions that keep their phase. The largest gain was 0.09 J/m², or 8% of their mean surface energy.", "The records give the forms so found, but a film with no such start may have missed as much.", "With hydrogen on the faces, the levels depend on which of several nearly tied arrangements is lowest. In 33 of our first 94 watered films with several forms, those within 0.1 eV of each other differed by over 0.5 eV in the vacuum's step, and by up to 1.9 eV, or 30% of an ionisation energy.", "In PBEsol, Quantum ESPRESSO's energies for each area differ from VASP's by 1.1% on average, in 82 of our bare films.", "On average over the 83 of our bare TiO2 films that had both, one-shot HSE06 differs from self-consistent HSE06 by 1.2% in the energy for each area, -0.04 eV (-0.4%) in the ionisation energy and +0.40 eV (+10.1%) in the gap.", "All these functionals put the anatase, brookite and α-PbO₂-type crystals under rutile, but calorimetry has the first two 27 and 7 meV per cation over it (Ranade et al., 2002), so comparisons of TiO2's phases are biased against rutile."], "doubts": ["Some of these results are doubtful; see the notes after them."], "thickness_at_the_crystal's_density_nm": 1.47, "r²SCAN+rVV10_phase": "Of the 72 bonds that its middle has as cut, it has broken 0, and it has made 0 new. As vectors they lie 0.04 Å from the crystal's. The coordination there is 5.6. So it keeps its phase.", "energies": {"about": "The film's energy over that of its crystal and the gases, for the area of its two faces, so it's their mean. The cell takes up 10 H2O, as free molecules at 0 K.", "surface_energy_J_per_m2": {"r²SCAN+rVV10": -0.506, "r²SCAN": -0.498, "PBEsol": -0.606, "LDA": -1.019, "one-shot HSE06": -0.336}, "the_compound's_usual_phase": "rutile (P4₂/mnm)", "the_film's_energy_over_that_phase's_crystal_and_the_gases_meV_per_cation": {"r²SCAN+rVV10": -157.9, "r²SCAN": -148.5, "PBEsol": -180.0, "LDA": -292.6, "one-shot HSE06": -95.9}, "its_own_crystal's_part_of_that_meV_per_cation": {"r²SCAN+rVV10": -26.6, "r²SCAN": -19.5, "PBEsol": -23.0, "LDA": -28.2, "one-shot HSE06": -8.7}, "coverage": "10.03 × (H2O taken up) per nm²", "energy_of_the_change_from_the_bare_film_eV": {"for": "each (H2O taken up)", "r²SCAN+rVV10": -1.276, "r²SCAN": -1.122, "PBEsol": -1.121, "LDA": -1.532, "one-shot HSE06": -0.931, "methods_agree_on_the_sign": "yes"}}, "r²SCAN+rVV10_stress": {"about": "The film's stress beyond its crystal's, as the mean of its two faces. It's positive where a face would shrink, and x is along the cell's first axis.", "surface_stress_N_per_m": {"xx": -0.28, "yy": -0.44, "xy": 0.02}}, "levels_eV": {"the_top's_vacuum_over_the_bottom's": {"r²SCAN+rVV10": 0.0, "r²SCAN": 0.0, "PBEsol": 0.0, "LDA": 0.0}, "about_the_edges": "Against the vacuum beside each face. The film's own edges are its last filled and first empty levels, wherever in the film they lie. The crystal's edges are those of the bulk, placed by the mean potential at the middle layers' cations, so they leave out surface states and confinement.", "the_film's_own_edges": {"r²SCAN+rVV10": {"top": {"ionisation_energy": 6.59, "electron_affinity": 3.5}, "bottom": {"ionisation_energy": 6.59, "electron_affinity": 3.5}, "gap": 3.09}, "one-shot HSE06": {"top": {"ionisation_energy": 7.29, "electron_affinity": 2.61}, "bottom": {"ionisation_energy": 7.29, "electron_affinity": 2.61}, "gap": 4.68}}, "the_crystal's_edges": {"r²SCAN+rVV10": {"top": {"ionisation_energy": 6.57, "electron_affinity": 3.51}, "bottom": {"ionisation_energy": 6.57, "electron_affinity": 3.51}, "gap": 3.06}, "one-shot HSE06": {"top": {"ionisation_energy": 7.23, "electron_affinity": 2.63}, "bottom": {"ionisation_energy": 7.23, "electron_affinity": 2.63}, "gap": 4.59}}, "change_in_the_crystal's_ionisation_energy_from_the_bare_film_as_the_faces'_mean": {"r²SCAN+rVV10": -0.87, "one-shot HSE06": -0.87, "methods_agree_on_the_sign": "yes"}}, "r²SCAN+rVV10_structure": {"about": "Coordinations are Hoppe's effective ones, with their weighted bond lengths. An anion's charge is Bader's, with its hydrogens'. A face's anions are those down to 1.2 Å under its outer layer of cations.", "space_group_within_0.05_A": "P-1", "its_cut_leaves_two_like_faces": true, "the_crystal": {"coordination": 5.6, "bond_A": 1.941, "bader_charge_e": 2.35, "anions": ["16 O on 3 cations at 1.97 Å, -1.18 e"]}, "layers_of_cations_from_the_top": {"coordination": [5.3, 5.6, 5.6, 5.6, 5.6, 5.3], "bond_A": [1.932, 1.941, 1.94, 1.941, 1.941, 1.932], "bader_charge_e": [2.34, 2.35, 2.35, 2.35, 2.35, 2.34]}, "spacings_between_them_A": [2.424, 2.462, 2.428, 2.462, 2.424], "their_changes_from_the_crystal's_percent": [-0.8, 0.8, -0.6, 0.8, -0.8], "each_face's_anions_and_any_foreign_ones_inside": {"top": ["3 O on 2 cations at 1.88 Å, -1.14 e", "4 O on 3 cations at 1.98 Å, -1.20 e", "1 OH on 1 cation at 1.99 Å, -0.65 e", "1 OH on 2 cations at 2.03 Å, -0.62 e", "1 OH2 on 0 cations, +0.02 e", "3 OH2 on 1 cation at 2.15 Å, +0.02 e"], "bottom": ["3 O on 2 cations at 1.88 Å, -1.14 e", "4 O on 3 cations at 1.98 Å, -1.20 e", "1 OH on 1 cation at 1.99 Å, -0.65 e", "1 OH on 2 cations at 2.03 Å, -0.62 e", "1 OH2 on 0 cations, +0.02 e", "3 OH2 on 1 cation at 2.15 Å, +0.02 e"]}, "cell_A": [[9.069, 0.0, 0.0], [0.0, 5.497, 0.0], [0.0, 0.0, 33.7]], "fractional_positions": {"H": "0.6154 0.3784 0.7928; 0.6209 0.5590 0.7579; 0.8170 0.4212 0.7554; 0.3286 0.2709 0.7532; 0.3651 0.6561 0.7378; 0.8689 0.0354 0.7373; 0.9694 0.4257 0.7292; 0.2782 0.8969 0.7261; 0.7743 0.8060 0.7235; 0.5329 0.2189 0.7181; 0.4668 0.7802 0.2818; 0.2253 0.1935 0.2764; 0.7213 0.1021 0.2738; 0.0304 0.5736 0.2707; 0.1309 0.9639 0.2626; 0.6344 0.3429 0.2621; 0.6710 0.7282 0.2467; 0.1829 0.5783 0.2445; 0.3792 0.4408 0.2421; 0.3849 0.6218 0.2072", "O": "0.6707 0.5141 0.7827; 0.8730 0.3440 0.7334; 0.3772 0.8352 0.7330; 0.3694 0.3630 0.7315; 0.8746 0.8610 0.7307; 0.6149 0.1242 0.7062; 0.1380 0.0740 0.7052; 0.6325 0.6181 0.7047; 0.1081 0.5745 0.7043; 0.3618 0.6183 0.6584; 0.8878 0.1248 0.6583; 0.3872 0.1189 0.6573; 0.8600 0.6209 0.6571; 0.6151 0.8791 0.6332; 0.1380 0.3712 0.6327; 0.6347 0.3782 0.6323; 0.1120 0.8712 0.6323; 0.3850 0.8783 0.5845; 0.8647 0.3828 0.5844; 0.3640 0.3807 0.5841; 0.8853 0.8843 0.5840; 0.6138 0.1142 0.5608; 0.1360 0.6162 0.5608; 0.1143 0.1170 0.5607; 0.6355 0.6157 0.5605; 0.8654 0.6173 0.5118; 0.3850 0.1173 0.5117; 0.8846 0.1169 0.5117; 0.3644 0.6180 0.5115; 0.6351 0.3812 0.4884; 0.1148 0.8822 0.4882; 0.6145 0.8818 0.4882; 0.1341 0.3818 0.4882; 0.3640 0.3834 0.4394; 0.8852 0.8821 0.4393; 0.8635 0.3830 0.4391; 0.3857 0.8850 0.4391; 0.1142 0.1148 0.4159; 0.6355 0.6185 0.4158; 0.1348 0.6164 0.4155; 0.6145 0.1209 0.4154; 0.8876 0.1279 0.3676; 0.3649 0.6209 0.3676; 0.8616 0.6279 0.3672; 0.3844 0.1201 0.3667; 0.1396 0.3783 0.3429; 0.6124 0.8802 0.3427; 0.1117 0.8744 0.3416; 0.6378 0.3808 0.3415; 0.8915 0.4247 0.2956; 0.3670 0.3811 0.2952; 0.8616 0.9252 0.2947; 0.3847 0.8750 0.2937; 0.1251 0.1383 0.2692; 0.6301 0.6361 0.2684; 0.6223 0.1638 0.2669; 0.1267 0.6553 0.2665; 0.3295 0.4859 0.2173", "Ti": "0.2397 0.3257 0.6842; 0.0173 0.8289 0.6818; 0.5092 0.8236 0.6805; 0.7474 0.3464 0.6774; 0.4897 0.1654 0.6097; 0.2541 0.6627 0.6097; 0.9995 0.1727 0.6090; 0.7548 0.6756 0.6077; 0.7463 0.3203 0.5367; 0.5010 0.8243 0.5360; 0.0040 0.8231 0.5358; 0.2467 0.3253 0.5354; 0.7528 0.6739 0.4645; 0.9954 0.1761 0.4641; 0.4985 0.1748 0.4639; 0.2532 0.6789 0.4632; 0.2447 0.3236 0.3922; 0.0001 0.8264 0.3909; 0.5098 0.8337 0.3903; 0.7454 0.3364 0.3902; 0.2522 0.6527 0.3225; 0.4904 0.1755 0.3194; 0.9823 0.1703 0.3181; 0.7599 0.6734 0.3157"}}, "notes_on_the_results": {"doubts": ["Some of its molecules are on no cation, and can turn at little cost, so its levels and the vacuum's step are those of just one of many nearly tied arrangements."]}, "run_times": ["a crystal's r²SCAN+rVV10 relaxation in VASP, with steps from PET-MAD (12 atoms): 394 s on 16 vCPUs (AMD EPYC).", "a search of the faces with the learned potential PET-MAD, 5 runs (36 to 102 atoms): 157 to 1,124 s each on 16 vCPUs (AMD EPYC, Intel Xeon).", "a film's r²SCAN+rVV10 relaxation in VASP, with steps from PET-MAD (36 atoms): 855 s on 16 vCPUs (AMD EPYC).", "a film's r²SCAN+rVV10 relaxation in VASP, with steps from PET-MAD, 9 runs (102 atoms): 531 to 2,616 s each on 32 vCPUs (AMD EPYC, Intel Xeon).", "relaxations with the learned potential PET-MAD, 5 runs (36 to 102 atoms): 34 to 68 s each on 8 vCPUs (AMD EPYC, Intel Xeon).", "a film's single points in VASP, in r²SCAN+rVV10, r²SCAN, PBEsol and the LDA, with Bader's charges by critic2 (102 atoms): 3,293 s on 32 vCPUs (Intel Xeon).", "a film's one-shot HSE06 single point in VASP, after one in r²SCAN+rVV10 (102 atoms): 2,683 s on 32 vCPUs (Intel Xeon).", "a crystal's single points in VASP, in r²SCAN+rVV10, r²SCAN, PBEsol and the LDA, with Bader's charges by critic2, 3 runs (6 to 24 atoms): 170 to 594 s each on 8 vCPUs (AMD EPYC).", "a crystal's one-shot HSE06 single point in VASP, after one in r²SCAN+rVV10, 2 runs (12 to 24 atoms): 201 to 312 s each on 16 vCPUs (AMD EPYC, Intel Xeon).", "a crystal's single points in VASP, in r²SCAN+rVV10, r²SCAN, PBEsol and the LDA, with Bader's charges by critic2 (12 atoms): 270 s on 16 vCPUs (AMD EPYC).", "a crystal's r²SCAN+rVV10 relaxation in VASP, with steps from PET-MAD (6 atoms): 218 s on 8 vCPUs (AMD EPYC).", "a crystal's one-shot HSE06 single point in VASP, after one in r²SCAN+rVV10, 2 runs (6 to 12 atoms): 256 to 351 s each on 8 vCPUs (AMD EPYC).", "a film's single points in VASP, in r²SCAN+rVV10, r²SCAN, PBEsol and the LDA, with Bader's charges by critic2 (36 atoms): 653 s on 16 vCPUs (AMD EPYC).", "a film's one-shot HSE06 single point in VASP, after one in r²SCAN+rVV10 (36 atoms): 918 s on 16 vCPUs (AMD EPYC).", "a film's HSE06 single point in VASP, after one in r²SCAN+rVV10 (36 atoms): 7,238 s on 32 vCPUs (AMD EPYC).", "a crystal's HSE06 single point in VASP, after one in r²SCAN+rVV10 (12 atoms): 2,236 s on 32 vCPUs (AMD EPYC).", "a molecule's r²SCAN+rVV10 relaxation in VASP, and its single points in the other functionals (3 atoms): 457 s on 16 vCPUs (AMD EPYC)."]}